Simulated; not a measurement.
{"formula": "BaFe12O19", "space_group": "P6_3/mmc", "property": "magnetic ground state among collinear orders", "method": {"name": "r²SCAN+U (U = 2.5 eV on Fe)", "program": "dft", "known_error": "On oxides and halides with a U in our tests, it told rightly whether a magnet has a net moment or is an antiferromagnet in 158 of 184, missed measured ordered moments by 0.3 μB on average, and gave an order to 10 of 11 that really have none. Its competing phases and elements may have used any of our builds. Put on one zero, their energies agreed within 0.13 meV per atom in nine of ten, but about one magnetic run in fifty ended in another state."}, "notes": ["The moments are spins alone, and a site's is that within a sphere whose radius is about 0.4 of its atom's shortest bond.", "A label such as Fe1 counts that element's sites, in the structure's order.", "In our tests on oxides, the gap in r²SCAN with a U missed measured ones by 0.5 eV on average, and was about as often too wide as too narrow."], "caution": "Some of these results are doubtful; see the notes after them.", "structure": {"cell": {"a": 5.912, "c": 23.184}, "sites": [["Ba", "2c", "1/3", "2/3", 0.25], ["Fe", "2a", 0, 0, 0], ["Fe", "2b", 0, 0, 0.25], ["Fe", "4f", "1/3", "2/3", 0.5273], ["Fe", "4f", "1/3", "2/3", 0.6904], ["Fe", "12k", 0.1686, 0.3372, 0.1083], ["O", "4e", 0, 0, 0.1514], ["O", "4f", "1/3", "2/3", 0.0548], ["O", "6h", 0.818, 0.636, 0.25], ["O", "12k", 0.1566, 0.3132, 0.5521], ["O", "12k", 0.4977, -0.0046, 0.1494]], "relaxed_in": "r²SCAN+U (U = 2.5 eV on Fe)", "starting_structure": "a measured one from the Crystallography Open Database"}, "values": {"magnetic_order": "ferrimagnetic", "kind_of_order_is_decided_in_this_method": true, "net_moment_μB_per_formula_unit": 20.0, "magnetisation_T": 0.66, "site_moments_μB": {"Fe1": 3.96, "Fe2": 3.73, "Fe3": -3.75, "Fe4": -3.9, "Fe5": 3.9, "O1": 0.38, "O2": 0.09, "O4": 0.09, "O5": 0.18}, "list_of_orders": [{"order": "the ground state's order (spins opposed in none of the Fe4–Fe4 pairs at 2.78 Å, none of the Fe1–Fe5 pairs at 3.06 Å, all of the Fe1–Fe3 pairs at 3.50 Å, all of the Fe4–Fe5 pairs at 3.54 Å and all of the Fe2–Fe4 pairs at 3.71 Å)", "energy_meV_per_magnetic_atom": -222}, {"order": "spins opposed in all of the Fe4–Fe4 pairs at 2.78 Å, none of the Fe1–Fe5 pairs at 3.06 Å, all of the Fe1–Fe3 pairs at 3.50 Å, all of the Fe4–Fe5 pairs at 3.54 Å and half of the Fe2–Fe4 pairs at 3.71 Å", "energy_meV_per_magnetic_atom": -205}, {"order": "spins opposed in none of the Fe4–Fe4 pairs at 2.78 Å, none of the Fe1–Fe5 pairs at 3.06 Å, all of the Fe1–Fe3 pairs at 3.50 Å, all of the Fe4–Fe5 pairs at 3.54 Å and none of the Fe2–Fe4 pairs at 3.71 Å", "energy_meV_per_magnetic_atom": -193}, {"order": "parallel spins", "energy_meV_per_magnetic_atom": 0}]}, "measured": ["The measured magnetic order is ferrimagnetic, with 8 iron spins up and 16 down per cell (quoted by Rowley et al., Scientific Reports, 2016).", "A real order can be non-collinear, or repeat over a longer distance than any of the few arrangements that are calculated.", "Measured: saturation magnetisation 0.478 T (M-type hexagonal ferrite, 293 K).", "Measured: saturation magnetisation 0.47 T (M-type hexagonal ferrite, bulk, approximate).", "Measured: saturation moment per atom 0.625 μB (M-type hexaferrite, magnetoplumbite).", "Measured: saturation moment per atom 0.622 μB (M-type hexagonal ferrite, per formula unit, at 0 K)."], "ground_state": {"method": "r²SCAN+U", "program": "dft", "energy_above_hull_meV_per_atom": 0}, "notes_on_the_results": {"notes": ["By their coarse meshes of k-points, the list's energies can be several meV off.", "Spins are parallel out to 3.05 Å, and opposed in all of the Fe1–Fe3 pairs at 3.47 Å and in all of the Fe3–Fe5 pairs at 3.50 Å.", "This is the lowest state found from 87 collinear starts. The list's distances and energies, per Fe, are from rougher runs with fewer k-points, on the structure relaxed from parallel spins. With the two compared states relaxed and with the full k-points, this state lies 231 meV per Fe below parallel spins. The list leaves out further states, from −192 up."]}}